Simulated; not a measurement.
{"series": "On bare α-Fe₂O₃(01-12), one Fe atom takes 3 of an anionic ligand", "what_changes": "the ligand", "about": "These values are gathered from the members' own records, and the series may have further members that aren't given here. A pair of members is compared in the methods that have both. The methods disagree on it if two put it in opposite orders, each by more than any stated margin, and it's otherwise too close to tell if one is within that margin. Signs are counted likewise. A percentage is null where the mean size is within the margin. Agreement between methods doesn't show that they're right.", "quantities": [{"quantity": "the energy to take up the last ligand from its acid, in eV", "methods_and_checks": ["A model of a step in thermal atomic layer etching. Materials and reagents are varied systematically, so this pair needn't be a known or workable etch. Each value is the energy of its equation's right side less the left, so a large positive one is a very unfavourable step. What isn't in square brackets is a gas. Each gas is the one written molecule, though some would condense or form dimers, as those of Al and Ga do strongly. Plane-wave PAW DFT, with no zero-point terms. Learned potentials proposed the structures, r²SCAN+rVV10 converged them, and any other method is a single point on those. RPBE has no dispersion term, so can put a state that dispersion binds, as it does a large adsorbed molecule, far too high. This sort missed our check against whether acetylacetone etches oxide powders continuously, a little or not at all, which tests only an order. Over 9 cases, the energy of an atom's whole removal from one flat face in r²SCAN+rVV10 put 7 of 20 like pairs (35%) in the measured order, where the mark was 75% and chance gives 50%. So these energies alone don't tell which oxides an acid etches. No other acid was tested. Split afterwards, 4 of 6 pairs of one valence were right, but only 3 of the other 14. The likely reason is that these energies lack the entropy of the gas that is used up, and so favour a metal that takes more ligands. With two or more ligands on the atom, one search alone can miss a far lower form. "], "members": [{"member": "HCOO", "note": "[Fe with 2 HCOO, 2 H] + HCOOH → [Fe with 3 HCOO, 3 H]. With 2 HCOO, 1 of the surface's own O has changed site. That state's energy includes this, on which the methods can differ much. By a learned potential, the surface with 2 HCOO on its Fe atom and 2 H on its O atoms is metastable by about 0.6 eV. HSE06-D3(BJ) is less sure here. Its own record lists a doubt.", "r²SCAN+rVV10": -1.62, "HSE06-D3(BJ)": -1.79, "rev-vdW-DF2": -1.01, "RPBE": -0.31}, {"member": "OCH₃", "note": "[Fe with 2 OCH₃, 2 H] + CH₃OH → [Fe with 3 OCH₃, 3 H]. With 2 OCH₃, 1 of the surface's own O has changed site. That state's energy includes this, on which the methods can differ much. With 3 OCH₃, the Fe atom has moved 2.8 Å from its site, and is already partly removed. HSE06-D3(BJ) is less sure here. Its own record lists a doubt.", "r²SCAN+rVV10": -0.71, "HSE06-D3(BJ)": -0.81, "rev-vdW-DF2": -0.42}, {"member": "acac", "note": "[Fe with 2 acac, 2 H] + Hacac → [Fe with 3 acac, 3 H]. With 2 acac, the Fe atom has moved 2.1 Å from its site, and is already partly removed. With 3 acac, the Fe atom has moved 2.3 Å from its site, and is already partly removed. acac is acetylacetonate. By a learned potential, the surface with 2 acac on its Fe atom and 2 H on its O atoms is metastable by about 0.8 eV. HSE06-D3(BJ) is less sure here. Its own record lists a doubt.", "r²SCAN+rVV10": -1.55, "HSE06-D3(BJ)": -1.44, "rev-vdW-DF2": -0.95, "RPBE": 0.65}, {"member": "hfac", "note": "[Fe with 2 hfac, 2 H] + Hhfac → [Fe with 3 hfac, 3 H]. With 2 hfac, the Fe atom has moved 2.1 Å from its site, and is already partly removed. With 3 hfac, the Fe atom has moved 2.2 Å from its site, and is already partly removed. hfac is hexafluoroacetylacetonate. By a learned potential, the surface with 2 hfac on its Fe atom and 2 H on its O atoms is metastable by about 0.8 eV. HSE06-D3(BJ) is less sure here. Its own record lists a doubt.", "r²SCAN+rVV10": -1.72, "HSE06-D3(BJ)": -1.34, "rev-vdW-DF2": -1.07, "RPBE": 0.65}]}, {"quantity": "the energy for the atom to leave with its ligands, in eV", "methods_and_checks": ["A model of a step in thermal atomic layer etching. Materials and reagents are varied systematically, so this pair needn't be a known or workable etch. Each value is the energy of its equation's right side less the left, so a large positive one is a very unfavourable step. What isn't in square brackets is a gas. Each gas is the one written molecule, though some would condense or form dimers, as those of Al and Ga do strongly. Plane-wave PAW DFT, with no zero-point terms. Learned potentials proposed the structures, r²SCAN+rVV10 converged them, and any other method is a single point on those. RPBE has no dispersion term, so can put a state that dispersion binds, as it does a large adsorbed molecule, far too high. This sort missed our check against whether acetylacetone etches oxide powders continuously, a little or not at all, which tests only an order. Over 9 cases, the energy of an atom's whole removal from one flat face in r²SCAN+rVV10 put 7 of 20 like pairs (35%) in the measured order, where the mark was 75% and chance gives 50%. So these energies alone don't tell which oxides an acid etches. No other acid was tested. Split afterwards, 4 of 6 pairs of one valence were right, but only 3 of the other 14. The likely reason is that these energies lack the entropy of the gas that is used up, and so favour a metal that takes more ligands. With two or more ligands on the atom, one search alone can miss a far lower form. "], "members": [{"member": "HCOO", "note": "[Fe with 3 HCOO, 3 H] → [vacancy, 3 H] + Fe(HCOO)₃. By a learned potential, the surface with 3 HCOO on its Fe atom and 3 H on its O atoms is metastable by about 0.4 eV. HSE06-D3(BJ) is less sure here. Its own record lists a doubt.", "r²SCAN+rVV10": 4.75, "HSE06-D3(BJ)": 4.72, "rev-vdW-DF2": 3.8, "RPBE": 1.75}, {"member": "OCH₃", "note": "[Fe with 3 OCH₃, 3 H] → [vacancy, 3 H] + Fe(OCH₃)₃. With 3 OCH₃, the Fe atom has moved 2.8 Å from its site, and is already partly removed. HSE06-D3(BJ) is less sure here. Its own record lists a doubt.", "r²SCAN+rVV10": 3.93, "HSE06-D3(BJ)": 3.73, "rev-vdW-DF2": 3.14, "RPBE": 1.36}, {"member": "acac", "note": "[Fe with 3 acac, 3 H] → [vacancy, 3 H] + Fe(acac)₃. With 3 acac, the Fe atom has moved 2.3 Å from its site, and is already partly removed. In r²SCAN+rVV10 another spin of Fe(acac)₃ lies within 0.3 eV, which the other methods didn't calculate and may prefer. By a learned potential, the surface with 3 acac on its Fe atom and 3 H on its O atoms is metastable by about 0.7 eV. HSE06-D3(BJ) is less sure here. Its own record lists a doubt.", "r²SCAN+rVV10": 3.36, "HSE06-D3(BJ)": 3.15, "rev-vdW-DF2": 2.32, "RPBE": -1.06}, {"member": "hfac", "note": "[Fe with 3 hfac, 3 H] → [vacancy, 3 H] + Fe(hfac)₃. With 3 hfac, the Fe atom has moved 2.2 Å from its site, and is already partly removed. In r²SCAN+rVV10 another spin of Fe(hfac)₃ lies within 0.3 eV, which the other methods didn't calculate and may prefer. By a learned potential, the surface with 3 hfac on its Fe atom and 3 H on its O atoms is metastable by about 0.6 eV. HSE06-D3(BJ) is less sure here. Its own record lists a doubt.", "r²SCAN+rVV10": 3.73, "HSE06-D3(BJ)": 3.04, "rev-vdW-DF2": 2.42, "RPBE": -1.36}], "agreement": {"margin": 0.03, "all methods but RPBE": {"on_each_member's_sign": {"agree": 4, "disagree": 0}, "on_each_pair's_order": {"agree": 5, "disagree": 1}}, "all methods": {"on_each_member's_sign": {"agree": 2, "disagree": 2}, "on_each_pair's_order": {"agree": 5, "disagree": 1}}, "HSE06-D3(BJ) against r²SCAN+rVV10": {"on_each_member's_sign": {"agree": 4, "disagree": 0}, "on_each_pair's_order": {"agree": 5, "disagree": 1}, "mean_difference": -0.283, "mean_absolute_difference_as_percent_of_the_mean_size": 7.2, "mean_absolute_difference_in_changes_between_members_as_percent_of_their_mean_size": 45.5}, "rev-vdW-DF2 against r²SCAN+rVV10": {"on_each_member's_sign": {"agree": 4, "disagree": 0}, "on_each_pair's_order": {"agree": 6, "disagree": 0}, "mean_difference": -1.02, "mean_absolute_difference_as_percent_of_the_mean_size": 25.9, "mean_absolute_difference_in_changes_between_members_as_percent_of_their_mean_size": 37.8}, "RPBE against r²SCAN+rVV10": {"on_each_member's_sign": {"agree": 2, "disagree": 2}, "on_each_pair's_order": {"agree": 5, "disagree": 1}, "mean_difference": -3.77, "mean_absolute_difference_as_percent_of_the_mean_size": 95.6, "mean_absolute_difference_in_changes_between_members_as_percent_of_their_mean_size": 205.5}}}, {"quantity": "the energy of the whole removal from this site, in eV", "methods_and_checks": ["A model of a step in thermal atomic layer etching. Materials and reagents are varied systematically, so this pair needn't be a known or workable etch. Each value is the energy of its equation's right side less the left, so a large positive one is a very unfavourable step. What isn't in square brackets is a gas. Each gas is the one written molecule, though some would condense or form dimers, as those of Al and Ga do strongly. Plane-wave PAW DFT, with no zero-point terms. Learned potentials proposed the structures, r²SCAN+rVV10 converged them, and any other method is a single point on those. RPBE has no dispersion term, so can put a state that dispersion binds, as it does a large adsorbed molecule, far too high. This sort missed our check against whether acetylacetone etches oxide powders continuously, a little or not at all, which tests only an order. Over 9 cases, the energy of an atom's whole removal from one flat face in r²SCAN+rVV10 put 7 of 20 like pairs (35%) in the measured order, where the mark was 75% and chance gives 50%. So these energies alone don't tell which oxides an acid etches. No other acid was tested. Split afterwards, 4 of 6 pairs of one valence were right, but only 3 of the other 14. The likely reason is that these energies lack the entropy of the gas that is used up, and so favour a metal that takes more ligands. With two or more ligands on the atom, one search alone can miss a far lower form. "], "members": [{"member": "HCOO", "note": "[surface] + 3 HCOOH → [vacancy, 3 H] + Fe(HCOO)₃. HSE06-D3(BJ) is less sure here. Its own record lists a doubt.", "r²SCAN+rVV10": -0.77, "HSE06-D3(BJ)": -0.88, "rev-vdW-DF2": -0.12, "RPBE": -0.05, "ωB97M-V": -1.0}, {"member": "OCH₃", "note": "[surface] + 3 CH₃OH → [vacancy, 3 H] + Fe(OCH₃)₃. HSE06-D3(BJ) is less sure here. Its own record lists a doubt.", "r²SCAN+rVV10": 0.44, "HSE06-D3(BJ)": 0.3, "rev-vdW-DF2": 0.57, "RPBE": 0.48, "ωB97M-V": 0.38}, {"member": "acac", "note": "[surface] + 3 Hacac → [vacancy, 3 H] + Fe(acac)₃. In r²SCAN+rVV10 another spin of Fe(acac)₃ lies within 0.3 eV, which the other methods didn't calculate and may prefer. HSE06-D3(BJ) is less sure here. Its own record lists a doubt.", "r²SCAN+rVV10": -1.55, "HSE06-D3(BJ)": -1.62, "rev-vdW-DF2": -0.8, "RPBE": -0.4, "ωB97M-V": -1.92}, {"member": "hfac", "note": "[surface] + 3 Hhfac → [vacancy, 3 H] + Fe(hfac)₃. In r²SCAN+rVV10 another spin of Fe(hfac)₃ lies within 0.3 eV, which the other methods didn't calculate and may prefer. HSE06-D3(BJ) is less sure here. Its own record lists a doubt.", "r²SCAN+rVV10": -1.91, "HSE06-D3(BJ)": -1.92, "rev-vdW-DF2": -1.14, "RPBE": -0.67, "ωB97M-V": -2.17}], "agreement": {"margin": 0.03, "all methods but RPBE": {"on_each_member's_sign": {"agree": 4, "disagree": 0}, "on_each_pair's_order": {"agree": 6, "disagree": 0}}, "all methods": {"on_each_member's_sign": {"agree": 4, "disagree": 0}, "on_each_pair's_order": {"agree": 6, "disagree": 0}}, "HSE06-D3(BJ) against r²SCAN+rVV10": {"on_each_member's_sign": {"agree": 4, "disagree": 0}, "on_each_pair's_order": {"agree": 6, "disagree": 0}, "mean_difference": -0.0825, "mean_absolute_difference_as_percent_of_the_mean_size": 7.1, "mean_absolute_difference_in_changes_between_members_as_percent_of_their_mean_size": 5.5}, "rev-vdW-DF2 against r²SCAN+rVV10": {"on_each_member's_sign": {"agree": 4, "disagree": 0}, "on_each_pair's_order": {"agree": 6, "disagree": 0}, "mean_difference": 0.575, "mean_absolute_difference_as_percent_of_the_mean_size": 49.3, "mean_absolute_difference_in_changes_between_members_as_percent_of_their_mean_size": 25.8}, "ωB97M-V against r²SCAN+rVV10": {"on_each_member's_sign": {"agree": 4, "disagree": 0}, "on_each_pair's_order": {"agree": 6, "disagree": 0}, "mean_difference": -0.23, "mean_absolute_difference_as_percent_of_the_mean_size": 19.7, "mean_absolute_difference_in_changes_between_members_as_percent_of_their_mean_size": 12.3}, "RPBE against r²SCAN+rVV10": {"on_each_member's_sign": {"agree": 4, "disagree": 0}, "on_each_pair's_order": {"agree": 6, "disagree": 0}, "mean_difference": 0.787, "mean_absolute_difference_as_percent_of_the_mean_size": 67.5, "mean_absolute_difference_in_changes_between_members_as_percent_of_their_mean_size": 51.5}}}, {"quantity": "the energy of the whole removal from the bulk crystal, in eV", "methods_and_checks": ["A model of a step in thermal atomic layer etching. Materials and reagents are varied systematically, so this pair needn't be a known or workable etch. Each value is the energy of its equation's right side less the left, so a large positive one is a very unfavourable step. What isn't in square brackets is a gas. Each gas is the one written molecule, though some would condense or form dimers, as those of Al and Ga do strongly. Plane-wave PAW DFT, with no zero-point terms. Learned potentials proposed the structures, r²SCAN+rVV10 converged them, and any other method is a single point on those. RPBE has no dispersion term, so can put a state that dispersion binds, as it does a large adsorbed molecule, far too high. This sort missed our check against whether acetylacetone etches oxide powders continuously, a little or not at all, which tests only an order. Over 9 cases, the energy of an atom's whole removal from one flat face in r²SCAN+rVV10 put 7 of 20 like pairs (35%) in the measured order, where the mark was 75% and chance gives 50%. So these energies alone don't tell which oxides an acid etches. No other acid was tested. Split afterwards, 4 of 6 pairs of one valence were right, but only 3 of the other 14. The likely reason is that these energies lack the entropy of the gas that is used up, and so favour a metal that takes more ligands. With two or more ligands on the atom, one search alone can miss a far lower form. "], "members": [{"member": "HCOO", "note": "[Fe's share of the crystal] + 3 HCOOH → Fe(HCOO)₃ + 1.5 H₂O. Its own record lists a doubt.", "r²SCAN+rVV10": 0.92, "HSE06-D3(BJ)": 0.78, "rev-vdW-DF2": 1.07, "RPBE": 0.45, "ωB97M-V": 0.87}, {"member": "OCH₃", "note": "[Fe's share of the crystal] + 3 CH₃OH → Fe(OCH₃)₃ + 1.5 H₂O. Its own record lists a doubt.", "r²SCAN+rVV10": 2.13, "HSE06-D3(BJ)": 1.96, "rev-vdW-DF2": 1.75, "RPBE": 0.99, "ωB97M-V": 2.25}, {"member": "acac", "note": "[Fe's share of the crystal] + 3 Hacac → Fe(acac)₃ + 1.5 H₂O. In r²SCAN+rVV10 another spin of Fe(acac)₃ lies within 0.3 eV, which the other methods didn't calculate and may prefer. HSE06-D3(BJ) is less sure here. Its own record lists a doubt.", "HSE06-D3(BJ)": 0.04, "rev-vdW-DF2": 0.39, "RPBE": 0.1, "ωB97M-V": -0.05}, {"member": "hfac", "note": "[Fe's share of the crystal] + 3 Hhfac → Fe(hfac)₃ + 1.5 H₂O. In r²SCAN+rVV10 another spin of Fe(hfac)₃ lies within 0.3 eV, which the other methods didn't calculate and may prefer. HSE06-D3(BJ) is less sure here. Its own record lists a doubt.", "r²SCAN+rVV10": -0.22, "HSE06-D3(BJ)": -0.26, "rev-vdW-DF2": 0.04, "RPBE": -0.17, "ωB97M-V": -0.3}]}]}